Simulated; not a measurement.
{"formula": "Pd3AuZn8", "space_group": "C2/m", "property": "optical response and colour of a metal", "method": {"name": "r²SCAN", "program": "dft", "known_error": "In our tests on 21 metals, its reflectance near 633 nm missed the measured one by 4 percentage points in the median, but by 19 to 28 in copper, TiN and AuAl₂, and in an earlier test by 38 in VN."}, "notes": ["The spectrum is that of independent particles, without local fields or spin–orbit coupling. The free electrons' damping isn't calculated, but taken as 0.1 eV. The transitions between bands are smeared by 0.1 eV, and their lifetimes, which would smooth peaks and dips, are left out.", "A reflectance is a flat surface's at normal incidence, and the colour is that of its mirror reflection in daylight. They and ε are means over polarisations. The film is free-standing and has that mean ε, and the sunlight is AM1.5G. The sphere is far smaller than the wavelength, and a value for a range is a mean over photon energy. The dip is the lowest clear local minimum from 390 to 750 nm, and its place is only rough.", "The lowest plasmon is taken as the first energy at which ε₁ rises through zero with an ε₂ under 2, or under 5 if that zero is sharp. The strongest peak of energy loss can lie far higher. Over 8 eV ε₁ often grazes zero, so the plasmon can be many eV wide, and another zero could have counted. Its energy hasn't been tested against measurement."], "values": {"unscreened_plasma_energy_of_free_electrons_eV": 7.18, "least_unscreened_plasma_energy_over_polarisations_eV": 5.68, "polarisation_of_plasmon_and_onset": "in the direction in which the crystal conducts best", "lowest_plasmon_eV": 13.28, "interband_onset_eV": null, "reflectance_percent": {"450 nm": 49, "550 nm": 59, "633 nm": 66, "650 nm": 68}, "permittivity_at_633_nm": {"ε1": -6.6, "ε2": 9.3}, "dip_in_reflectance": {"wavelength_nm": 400, "reflectance_percent": 44}, "interband_ε2": {"0.5 eV": 44, "0.75 eV": 22, "1 eV": 13, "1.25 eV": 9.7, "1.5 eV": 9.0, "2 eV": 8.7, "3 eV": 10, "5 eV": 6.5}, "plasmonic_quality_−ε1/ε2_at_633_nm": 0.71, "colour_CIELAB": {"L*": 81, "a*": 2, "b*": 10, "C*": 10}, "sunlight_absorbed_by_an_opaque_piece_percent": 30, "daylight_through_a_10_nm_film_percent": 38, "width_of_hyperbolic_range_eV": 0.0, "absorption_of_a_small_sphere_in_water_um2_per_um3": {"400 to 700 nm": 22, "700 to 1350 nm": 4.6}, "mean_interband_ε2_from_800_to_2500_nm": 17}, "structure": {"cell": {"a": 5.51, "b": 8.389, "c": 7.396, "beta": 88.58}, "sites": [["Pd", "2a", 0, 0, 0], ["Pd", "4h", 0, 0.2452, 0.5], ["Au", "2b", 0, 0.5, 0], ["Zn", "4i", 0.1804, 0, 0.6691], ["Zn", "4i", 0.3165, 0, 0.3464], ["Zn", "8j", 0.2038, 0.2465, 0.171]], "relaxed_in": "r²SCAN", "starting_structure": "a calculated one from the Alexandria database"}, "ground_state": {"method": "r²SCAN", "program": "dft", "energy_above_hull_meV_per_atom": 64, "magnetic_order": "none"}, "notes_on_the_results": {"notes": ["The free electrons' plasma energy is 7.18 eV (8.0 along c, 7.7 along b and 5.7 along a). The plasmon is given for light polarised in the direction in which the crystal conducts best. With the transitions between bands, the lowest plasmon lies at 13.28 eV, where that polarisation's ε₁ rises through zero and ε₂, with the free electrons' part, is 1.3.", "Up to 8 eV, the mean ε₂ of the transitions between bands has a local peak of 11 at 2.5 eV. For light polarised in the direction in which the crystal conducts best, the ε₂ of the transitions between bands is already over 1 at 0.3 eV, the lowest energy that is looked at, so no onset is given. A clear window, in which it stays under 1 just above the plasmon, is looked for only where the plasmon lies under 5 eV.", "At 633 nm, by axis, ε is −13 + 7.0i along c, −13 + 7.3i along b and 6.5 + 14i along a. Depending on the polarisation, the reflectance runs from 42 to 79%, a contrast of 38 points by the unrounded values.", "The absorption of a small sphere of it in water has no strong, clear peak between 0.5 and 5 eV, but rises to 85 μm² per μm³ by 5 eV. The sphere's plasmon needs ε₁ near −3.5 and a small ε₂.", "From 1.40 eV to 2.69 eV, ε₁ is negative for one polarisation and positive for another, and that is the widest of several such stretches. But to count as hyperbolic it has to be larger in size than ε₂ in both, and no such range is 0.05 eV wide. Within that stretch it comes nearest at 2.08 eV, where ε is −11 + 6.8i along c and 7.5 + 15i along a."]}, "run_times": {"this_property": ["r²SCAN single point with independent-particle optics (12 atoms, 384 k-points, 192-point k-mesh for the optics, 154 bands, k·p interpolation between the k-points): 65 s on 16 vCPUs (AMD EPYC)."]}}